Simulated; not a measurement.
{"formula": "CuB2O4", "space_group": "I-42d", "property": "an insulator's onset of absorption, refractive index and limiting solar efficiency", "method": {"name": "an absorption spectrum, starting from the crystal as relaxed in r²SCAN", "program": "dft", "settings": {"gap": "own", "wavelength": 589, "thickness": 500}, "run_in": "r²SCAN", "by_quantity": ["optical gap: r²SCAN with independent particles and r²SCAN's gap, where absorption reaches 1 per μm", "birefringence: r²SCAN with independent particles and r²SCAN's gap, at long wavelengths; in size", "electronic permittivity: r²SCAN with independent particles and r²SCAN's gap; a mean over directions", "refractive index: r²SCAN with independent particles and r²SCAN's gap, at long wavelengths; a mean over directions"], "in_general": "Direct transitions are summed as independent particles, usually on r²SCAN's bands, and all are moved by one shift, to the chosen method's least direct gap. Excitons, local fields, phonons and spin–orbit coupling are left out. Abbe numbers are typically a quarter too high, and absorption near the edge is often only half the measured. The DFT code gives the shifted dielectric function and the gap's transitions, from few k-points, since it interpolates by k·p theory. Our own scripts work out the absorption, indices, Kane energy and a film's limiting efficiency under NREL's ASTM G173 spectrum."}, "notes": ["In a magnet one shift for all transitions is crude, and those within an ion's own shell, which colour many such crystals, are missing."], "structure": {"cell": {"a": 11.483, "c": 5.626}, "sites": [["Cu", "4a", 0, 0, 0], ["Cu", "8d", 0.4182, 0.25, 0.125], ["B", "8d", 0.9995, 0.25, 0.125], ["B", "16e", 0.1477, 0.6851, 0.4473], ["O", "8d", 0.2528, 0.25, 0.125], ["O", "8d", 0.5837, 0.25, 0.125], ["O", "16e", 0.0697, 0.6588, 0.2448], ["O", "16e", 0.074, 0.1879, 0.2979]], "relaxed_in": "r²SCAN", "starting_structure": "a measured one from the Crystallography Open Database"}, "values": {"photon_energy_at_which_absorption_reaches_1_per_μm_in_eV": "1.76 (0.33 eV above the gap)", "height_of_the_onset_of_absorption_above_the_band_gap_in_eV": 0.33, "Kane_energy_of_the_transition_across_the_least_direct_gap_in_eV": 0.0, "spread_of_the_onset_of_absorption_between_polarisations_in_eV": 0.09, "absorption_coefficient_at_589_nm_in_per_μm": 2.27, "limiting_solar_efficiency_of_a_film_500_nm_thick_in_%": 24.5, "refractive_index_at_589_nm": 1.82, "refractive_index_at_589_nm_if_that_lies_below_the_direct_gap": null, "long-wave_refractive_index_by_independent_particles": 1.93, "electronic_permittivity_by_independent_particles": 3.72, "birefringence_at_589_nm": 0.197, "birefringence_at_589_nm_if_that_lies_below_the_direct_gap": null, "long-wave_birefringence_by_independent_particles": 0.077, "Abbe_number": null}, "notes_on_the_results": {"notes": ["Optical spectrum by independent particles, in the DFT code with r²SCAN, without excitons, local fields, phonons or spin–orbit coupling. The least direct gap is the same as in r²SCAN, 1.45 eV. That is also its band gap, to within 0.02 eV.", "The transition across r²SCAN's least direct gap, at a point near k = (1, 0, 0.2), is forbidden or nearly so: its Kane energy 2|p|²/m is under 0.01 eV. No transition at that point up to 3.0 eV higher has a mean Kane energy of 1 eV.", "Averaged over polarisations, absorption reaches 1 per μm (10⁴ cm⁻¹) at 1.76 eV, which is 0.33 eV above the band gap of 1.44 eV, and 10 per μm at 1.93 eV. At 589 nm (2.10 eV) it is 2.3 per μm. Direct absorption that is under 1 per μm, but can still matter in a thick piece, begins at the least direct gap of 1.45 eV.", "Some polarisation reaches 1 per μm at 1.75 eV, and at 1.84 eV all of them do, a spread of 0.09 eV. By axis, it is first reached at 1.75 eV across c and 1.84 eV along c.", "Up to 8 eV, the mean ε₂ has peaks of 1.5 at 1.9 eV, 1.3 at 3.8 eV and 1.4 at 5.2 eV.", "With the ions held, the mean permittivity is 3.72 in the static limit, for a long-wave index of 1.93 and a birefringence of 0.077. At 589 nm the mean refractive index is 1.82 (1.75 across c and 1.95 along c), with a birefringence of 0.197. That photon's energy lies above the direct gap, so the index there is the real part of a complex one, and can change fast with the wavelength. The mean index doesn't rise from 656 nm to 486, where it is 2.10 and 1.96, so it has no Abbe number.", "Sunlight (AM1.5G) offers 31.4 mA/cm² above the band gap of 1.44 eV, of which a film 500 nm thick on a mirror, with no reflection at its front, absorbs 23.5. With only the radiative loss of a perfect absorber with that gap, the film's efficiency would be 24.5%."]}, "run_times": {"this_calculation": ["r²SCAN single point with independent-particle optics, 2 runs (42 atoms, 160 k-points, spin-polarised): 2.0 min (1 k-point for the optics, 50 empty bands) and 19 min (95 empty bands) on 16 vCPUs."]}}